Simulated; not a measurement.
{"formula": "ScAl3N4", "space_group": "Cm", "property": "refractive index and optical absorption", "method": {"name": "r²SCAN by independent particles, moved to HSE06's gap, without excitons, local fields, phonons or spin–orbit coupling", "program": "dft", "known_error": "In our tests on 54 crystals with direct gaps over 1.2 eV, it missed the refractive index measured below the gap by 3% on average, while Abbe numbers were about a quarter too high, and absorption near the edge was often only half the measured."}, "notes": ["The remaining notes are on the crystal's structure and ground state.", "The gap in r²SCAN is typically 20 to 30% too narrow, by our tests."], "values": {"refractive_index_at_long_wavelengths": 2.14, "electronic_permittivity": 4.58, "refractive_index_at_589_nm": 2.19, "refractive_index_at_589_nm_by_polarisation": {"at 26° from c": 2.17, "along b": 2.19, "at 55° from a": 2.22}, "birefringence_at_long_wavelengths": 0.039, "birefringence_at_589_nm": 0.044, "abbe_number": 31, "onset_of_direct_absorption_at_1_per_μm_eV": 5.17, "onset_above_band_gap_eV": 0.14, "onset_of_direct_absorption_at_10_per_μm_eV": 5.51, "direct_absorption_at_589_nm_per_μm": 0, "efficiency_of_an_ideal_solar_cell_0.5_μm_thick_by_direct_absorption_percent": 0.0}, "structure": {"cell": {"a": 11.564, "b": 3.205, "c": 5.596, "beta": 118.94}, "sites": [["Sc", "2a", 0, 0, 0], ["Al", "2a", 0.2402, 0, 0.8994], ["Al", "2a", 0.4946, 0, 0.4882], ["Al", "2a", 0.7479, 0, 0.4151], ["N", "2a", 0.052, 0, 0.6956], ["N", "2a", 0.3007, 0, 0.2941], ["N", "2a", 0.5628, 0, 0.2479], ["N", "2a", 0.7946, 0, 0.7943]], "relaxed_in": "r²SCAN", "starting_structure": "an ordered model of a disordered alloy, made by putting other elements into a structure from the Materials Project or the Crystallography Open Database and relaxing it with the learned potential PET-OMat"}, "ground_state": {"method": "r²SCAN", "program": "dft", "energy_above_hull_meV_per_atom": 157, "magnetic_order": "none"}, "notes_on_the_results": {"notes": ["Every transition is moved up by 0.69 eV, which makes the least direct gap 5.09 eV, as in HSE06. The band gap in HSE06 is 5.03 eV, and without phonons nothing is absorbed between the two.", "The transition across r²SCAN's least direct gap, at Γ, is allowed: its Kane energy 2|p|²/m is 3.68 eV, as a mean over polarisations.", "Some polarisation reaches 1 per μm at 5.10 eV, and at 5.34 eV all of them do, a spread of 0.23 eV. The first polarisation lies nearly perpendicular to the bc plane and the last along b, 90° apart.", "Up to 12 eV, the mean ε₂, smoothed, has a peak of 8.0 at 7.5 eV.", "The onsets share the error of HSE06's gap. In our tests on crystals other than halides to which it gave 4 to 6 eV, HSE06 missed 14 measured band gaps by 0.4 eV on average, nearly always too narrow, and 28 edges of absorption by as much, either way."]}, "run_times": {"this_property": ["HSE06 single point with band energies (8 atoms, 72 k-points, bands at 8 k-points): 12 s on 16 vCPUs (Intel Xeon).", "r²SCAN single point with independent-particle optics, 2 runs (8 atoms, 200 k-points): 9 s (1 k-point for the optics, 19 empty bands) and 71 s (27 empty bands) on 4 vCPUs (AMD EPYC).", "Together these used 8.5 vCPU-minutes."]}}